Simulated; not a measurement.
{"formula": "MoGaAl4", "space_group": "Cmc2_1", "property": "orbital make-up of the electronic states", "method": {"name": "r²SCAN, with Löwdin's projections of the states", "program": "our DFT code", "known_error": "In our tests on 61 crystals, our DFT code and VASP agreed within 0.05 eV on a centre and 1 point on a share nine times in ten, but another choice of orbitals often changes a share by 10 to 60% of itself, and typically moves a centre by 0.1 eV, or by 0.3 for an early metal's d and 0.7 for a metal's p."}, "notes": ["Our DFT code projects the states on free atoms' orbitals, made orthogonal by Löwdin's method, and our own script averages over energy, so counts and shares are approximate.", "A shell's centre is the mean energy of the middle 80% of its filled states, over all its element's atoms, and its marks are the means around their 10% and 90% points. Its count includes its share of the bonds, so a formally empty shell has one too.", "Energies are from the Fermi level, and states are counted down to −17 eV. A shell may have gaps between its marks, so its centre is a mean and needn't be a level. Weight in a distant band can pull a mark far out, and the centre too.", "Densities of states are of both spins, and are converged to about 5%, except beside narrow peaks and in dips. Those at the Fermi level are averaged over about 0.1 eV, so beside a steep edge they take in its tail.", "The rest of the states lies in shells that aren't named, such as most elements' outer s, or in no orbital, as between the atoms. Most metals' empty p shells aren't projected on, so their neighbours' counts and shares take in part of that weight."], "structure": {"cell": {"a": 3.621, "b": 12.563, "c": 8.072}, "sites": [["Mo", "4a", 0, 0.156, 0], ["Ga", "4a", 0, 0.3341, 0.2478], ["Al", "4a", 0, 0.0038, 0.2587], ["Al", "4a", 0, 0.1839, 0.5028], ["Al", "4a", 0, 0.3313, 0.7551], ["Al", "4a", 0, 0.496, 0.0057]], "relaxed_in": "r²SCAN", "starting_structure": "a calculated one from the Alexandria database"}, "values": {"filled_shells": {"Mo 4d": {"electrons_per_atom": 5.7, "centre_eV": -2.16, "lower_mark_eV": -5.2, "upper_mark_eV": -0.6}, "Ga 4s": {"electrons_per_atom": 1.0, "centre_eV": -6.82, "lower_mark_eV": -10.4, "upper_mark_eV": -1.9}, "Ga 4p": {"electrons_per_atom": 2.2, "centre_eV": -4.06, "lower_mark_eV": -8.4, "upper_mark_eV": -1.1}, "Al 3p": {"electrons_per_atom": 2.0, "centre_eV": -4.29, "lower_mark_eV": -8.9, "upper_mark_eV": -0.9}}, "states_at_the_fermi_level_per_eV_per_atom": 0.28, "mean_states_per_eV_per_atom_in_ranges_from_the_fermi_level": {"−1.5 to 0 eV": 0.52, "−0.3 to 0 eV": 0.34, "0 to 0.3 eV": 0.27, "0 to 1.5 eV": 0.3}, "shares_at_the_fermi_level_percent": {"Al 3p": 37, "Mo 4d": 35, "Ga 4p": 6, "Ga 4s": 2, "the rest": 20}, "states_at_the_fermi_level_per_eV_per_atom_of_its_element": {"Mo 4d": 0.59, "Ga 4s": 0.031, "Ga 4p": 0.11, "Al 3p": 0.15}}, "ground_state": {"method": "r²SCAN", "program": "our DFT code", "energy_above_hull_meV_per_atom": 104, "magnetic_order": "none"}, "notes_on_the_results": {"notes": ["Within 1.5 eV of the Fermi level the density of states, per eV and atom and averaged over about 0.1 eV, is highest (0.71) at −0.95 eV. It stays above half of that from −2.83 to −0.18 eV, which reaches beyond those 1.5 eV. Within 1.5 eV of the Fermi level it is lowest (0.23) at +0.45 eV."]}, "run_times": {"this_property": ["Our DFT code, r²SCAN single point with density of states (12 atoms, 500 k-points, 2,888-point k-mesh for the density of states): 85 s on 16 vCPUs (Intel Xeon)."]}}